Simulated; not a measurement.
{"formula": "HfTiO4", "space_group": "P2/c", "property": "point defect", "of": {"defect": "O vacancy", "site": ["O", "4g", 0.2377, 0.0764, 0.5902]}, "method": {"name": "DD-RSH-CAM supercell at one k-point, with the atoms held where r²SCAN left them after a search in PBEsol, and corrected for its size", "program": "VASP 6.6.1, with our DFT code for the band gap and the permittivities, and pydefect 0.10.1 for the correction", "known_error": "Seven anion vacancies' levels were 0.2 eV from measured ones on average."}, "notes": ["VASP then ran DD-RSH-CAM on three of the defect's structures and on the perfect cell, with the atoms held. Those are the states that were stable in r²SCAN or might become so, and the hybrid hasn't tested any other charge. The valence-band top is the perfect cell's highest level, moved by r²SCAN's step from its k-point to the true top, and the gap of 5.8 eV is DD-RSH-CAM's by our DFT code. These values leave out spin–orbit coupling, which hardly changes the ground state's gap. DD-RSH-CAM's share of exact exchange falls from 100% at short range to 18% at long range, which is the inverse of the crystal's electronic permittivity, and is half way between at 0.3 Å. Where a band edge is made of d levels whose shell isn't full, DD-RSH-CAM's gap can be far too wide: by 1 to 3 eV in the monoxides from MnO to NiO (Liu et al., 2020, J. Phys.: Condens. Matter 32, 015502). In our tests it is 0.7 eV too wide in TiO₂, whose shell is empty, and in LiCoO₂, whose cobalt has no moment, it is 6.5 eV where HSE06 gives 4.2.", "The remaining notes are on the crystal's structure and ground state.", "In a wide-gap oxide of Ti, V, Nb, Ta, Mo or W, the gap in r²SCAN is typically 0 to 15% below the measured edge of absorption, by our tests."], "caution": "Some of these results are doubtful; see the notes after them.", "values": {"host_band_gap_eV": 5.79, "stable_charges": [2, 1, 0], "further_charges_may_be_stable": true, "transition_levels": [{"charges": "+2/+1", "above_valence_band_eV": 3.8, "below_conduction_band_eV": 1.99}, {"charges": "+1/0", "above_valence_band_eV": 5.26, "below_conduction_band_eV": 0.53}]}, "structure": {"cell": {"a": 4.884, "b": 5.163, "c": 5.021, "beta": 97}, "sites": [["Hf", "2e", 0, 0.2369, 0.25], ["Ti", "2f", 0.5, 0.6971, 0.25], ["O", "4g", 0.2377, 0.0764, 0.5902], ["O", "4g", 0.2544, 0.4355, 0.9944]], "relaxed_in": "r²SCAN", "starting_structure": "a calculated one from the Alexandria database"}, "ground_state": {"method": "r²SCAN", "program": "our DFT code", "energy_above_hull_meV_per_atom": 17, "magnetic_order": "none"}, "notes_on_the_results": {"notes": ["Charges from +2 to 0 were calculated, in a supercell of 96 atoms whose images lie 10.3 Å apart. There, at one mean-value k-point, away from Γ, VASP relaxed seven defect structures with PBEsol, and then, with r²SCAN, the best at each charge that the defect held. A relaxation stops, often at its first step in the second functional, once it is predicted to gain under 4 meV more in the first or 8 meV in the second, and that gain is counted. One that runs out of steps may have up to 50 meV left. The size correction (after Kumagai and Oba) uses a static permittivity of 19 to 44 by axis. Of two sites it is on the one that is lowest at a charge of +2, by 0.01 eV in PBEsol. Its other charges were started only there, and on another site its levels may differ.", "As the Fermi level rises through the gap, the defect's charge goes from +2 to +1, then 0. (+2/+1) lies 3.80 eV above the valence-band top and 1.99 eV below the conduction-band bottom. (+1/0) lies 5.26 eV above the valence-band top and 0.53 eV below the conduction-band bottom. No negative state was found to be stable in the gap.", "Counting from the valence-band top, the study from r²SCAN's energies, in HSE06's gap of 4.8 eV, has (+2/+1) at 3.73 eV; (+1/0) at 4.04 eV. That puts (+2/+1) 1.09 eV and (+1/0) 0.79 eV below HSE06's conduction-band bottom.", "At a charge of +2, its nearest Ti (at first 1.84 Å away) moves about 0.3 Å outwards, and its 2 nearest Hf (at first 2.11 to 2.20 Å away) move about 0.2 Å outwards. At a charge of +1, with one unpaired electron and 96% of the atoms' spin on one Ti, its nearest Ti (at first 1.84 Å away) moves about 0.2 Å outwards, and its 2 nearest Hf (at first 2.11 to 2.20 Å away) move about 0.2 Å outwards. At a charge of 0, its nearest Ti (at first 1.84 Å away) moves about 0.15 Å inwards, and its 2 nearest Hf (at first 2.11 to 2.20 Å away) move about 0.05 Å outwards.", "At a charge of +1, DD-RSH-CAM leaves a force of 1.0 eV/Å, net of any in the perfect cell, on an atom, so that state might gain up to some tenths of an eV by relaxing.", "No run was made at a negative charge, since the search stops where PBEsol shows no level of the defect's own for more electrons, so such a state isn't ruled out."]}, "run_times": {"this_property": ["Our DFT code, r²SCAN DFPT permittivity and Born charges with their ground state (12 atoms, 90 k-points, further k-points of its own for the field's response): 8 s on 16 vCPUs (AMD EPYC).", "Our DFT code, RPA@r²SCAN dielectric matrix at one q-point with its ground state (12 atoms, 4 k-points, 1,128 empty bands, 150 eV screening cutoff): 16 s on 16 vCPUs (AMD EPYC).", "Our DFT code, DD-RSH-CAM single point (12 atoms, 40 k-points): 31 s on 16 vCPUs (AMD EPYC).", "Our DFT code, DD-RSH-CAM's screened stand-in single point with band energies (12 atoms, 40 k-points, bands at 5 k-points): 73 s on 16 vCPUs (AMD EPYC).", "Our DFT code, r²SCAN single point (12 atoms, 90 k-points): 10 s on 4 vCPUs (AMD EPYC).", "Our DFT code, HSE06 single point with band energies (12 atoms, 40 k-points, bands at 5 k-points): 46 s on 16 vCPUs (AMD EPYC).", "Our DFT code, r²SCAN single point with band energies (12 atoms, 160 k-points, bands at 4 k-points): 12 s on 4 vCPUs (AMD EPYC).", "Our DFT code, r²SCAN DFPT Γ-point phonons, permittivity and Born charges with their ground state (12 atoms, 90 k-points, further k-points of its own for the field's response): 23 s on 16 vCPUs (AMD EPYC).", "pydefect, finite-size charge corrections, 9 runs: 2 to 4 s each on 4 vCPUs, summing to 25 s.", "Its runs, timed or not, include those on the perfect crystal, and the semilocal search for the defect's structures."]}}